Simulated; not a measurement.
{"formula": "Sc2Co5InSi2", "space_group": "P4/mbm", "property": "magnetic ground state among collinear orders", "method": {"name": "r²SCAN", "program": "dft", "known_error": "On metals of V to Ni other than oxides and halides in our tests, it told rightly whether a magnet has a net moment or is an antiferromagnet in 82 of 96, made strong magnets' net moments 14% too large on average, and gave moments to 13 of 22 that have no magnetic order. Its competing phases and elements may have used any of our builds. Put on one zero, their energies agreed within 0.13 meV per atom in nine of ten, but about one magnetic run in fifty ended in another state."}, "notes": ["The moments are spins alone, and a site's is that within a sphere whose radius is about 0.4 of its atom's shortest bond.", "A label such as Co1 counts that element's sites, in the structure's order.", "r²SCAN puts the magnetic metals Cr, Fe and Co too low in energy beside many of their compounds, so one that has been made can seem unstable, most of all where that element is among its competing phases.", "Plain r²SCAN's moments in the antiferromagnetic metals that we tested were about right where the measured ones are large, but 1 to 2 μB too high where those are about 2 μB or less. Plain r²SCAN also gives moments, small or large, to many metals that have no magnetic order."], "caution": "Some of these results are doubtful; see the notes after them.", "structure": {"cell": {"a": 9.268, "c": 3.218}, "sites": [["Sc", "4g", 0.1763, 0.6763, 0], ["Co", "2c", 0, 0.5, 0.5], ["Co", "8j", 0.066, 0.2197, 0.5], ["In", "2a", 0, 0, 0], ["Si", "4g", 0.3812, 0.8812, 0]], "relaxed_in": "r²SCAN", "starting_structure": "a calculated one from the Alexandria database"}, "values": {"magnetic_order": "antiferromagnetic", "kind_of_order_is_decided_in_this_method": false, "net_moment_μB_per_formula_unit": 0.0, "site_moments_μB": {"Sc": [0.15, -0.15, 0.02, -0.02], "Co1": [0.27, -0.27], "Co2": [1.03, -1.03, 0.92, -0.92], "Si": [0.04, -0.04]}, "list_of_orders": [{"order": "the ground state's order (spins opposed in half of the Co1–Co2 pairs at 2.66 Å, none of the Co2–Co2 pairs at 2.82 Å, half at 3.02 Å and 1/3 at 4.26 Å)", "energy_meV_per_magnetic_atom": -14.0}, {"order": "spins opposed in half of the Co2–Co2 pairs at 2.82 Å, half at 3.02 Å and 2/3 at 4.26 Å (1.0 μB on only 4/5 of the Co)", "energy_meV_per_magnetic_atom": -11.6}, {"order": "spins opposed in half of the Co2–Co2 pairs at 2.82 Å, half at 3.02 Å and half at 4.26 Å (1.0 μB on only 4/5 of the Co)", "energy_meV_per_magnetic_atom": -11.3}, {"order": "parallel spins (0.8 μB on only 4/5 of the Co)", "energy_meV_per_magnetic_atom": 0}]}, "ground_state": {"method": "r²SCAN", "program": "dft", "energy_above_hull_meV_per_atom": 100}, "notes_on_the_results": {"notes": ["By their coarse meshes of k-points, the list's energies can be several meV off.", "The magnetic order is undecided, since the lowest states are too close to rank with confidence. One of them has a net moment of 1.2 μB per formula unit, and the values are for another. Spins are parallel out to 2.81 Å, and opposed in half of the Co2–Co2 pairs at 3.01 Å and in none at 3.22 Å. That leaves out the Co atoms with smaller moments.", "This is the lowest state found from 36 collinear starts. The list's distances and energies, per magnetic atom, are from rougher runs with fewer k-points, on the structure relaxed from parallel spins. With the two compared states relaxed and with the full k-points, this state lies 18.3 meV per magnetic atom below parallel spins. The list leaves out further states, from −5.0 up. The atoms that count as magnetic here are 4/5 of the Co.", "In its magnetic order, a distortion strains the crystal by up to 1.0% and shifts atoms by up to 0.02 Å, which is averaged out in the structure that is given."]}}